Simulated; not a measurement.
{"material": "amorphous SiO₂/largely crystalline HfO₂ with an oxide layer of 50% Ta and 50% Tl", "family": "dipole layers between amorphous silica and largely crystalline hafnia", "design": {"dopant": "Tl", "codopant": "Ta", "share": 50}, "added_cations_1e14_per_cm2": {"Ta": 3.63, "Tl": 3.63}, "method": "Learned potentials made this structure. NEP89 quenched the two films, and PET-MAD relaxed them, and then, with every mass set to 25 u, melted the middle of the stack at 5000 K, held it at 3200 K for 4.5 ps, cooled it to 1400 K in 9 ps and then to 100 K, and relaxed it. r²SCAN at 500 eV (PAW, Γ point, dipole correction) then relaxed it for up to 12 steps, towards 0.12 eV/Å. Atoms tagged 0 stayed where the potentials put them, and those tagged 2 moved as one body. The undoped stacks' and crystalline oxides' values were calculated beforehand in the DFT code, with the same PAW files. A threshold shift is the vacuum step of a blank, which is the same stack with a layer of HfO₂, less this stack's.", "check_against_measurements": "This method missed its check: for six elements, differences between mean shifts were 0.32 V off, where 0.25 was allowed and predicting no change gives 0.44. That supports a large change's direction, and not its size. The other quantities are unchecked. No measured shift was compared for Tl.", "limits": "There is no silicon channel, gate metal or fixed charge, and the layer was put at the interface by hand. The potentials have no explicit long-range electrostatics. PET-MAD's energies favour large dipoles more than r²SCAN's do, so it probably exaggerates differences between layers. The slab's free faces can set its gap. The melt's height is fixed by an assumed volume for each oxide, which the added thickness mostly repeats.", "note": "This is one small glass. Its step scatters from glass to glass by 0.6 to 1.2 V, depending on the layer, so only the mean of many is a prediction. A state's shares are as the DFT code divides it among the atoms, and another division would give other shares.", "zero_of_the_shifts": "The blank only adds HfO₂ to HfO₂, which should shift nothing, yet its vacuum step lies 0.26 ± 0.05 V from that of the stack with no layer, for an unknown cause. So the zero of these shifts is unsure by about that much, and those from the blank were mostly more negative than the measured ones.", "threshold_shift_of_all_cells_V": {"mean": -0.627, "standard_error": 0.073, "cells": 128, "mean_from_the_stack_with_no_layer": -0.362}, "r2SCAN": {"vacuum_step_hafnia_less_silica_eV": 0.902, "slab_gap_eV": 2.741, "highest_filled_state_shares": {"O": 0.93, "Si": 0.0, "Hf": 0.06, "Ta": 0.0, "Tl": 0.0}, "lowest_empty_state_shares": {"O": 0.44, "Si": 0.05, "Hf": 0.0, "Ta": 0.01, "Tl": 0.5}, "threshold_shift_V": -2.808, "largest_force_left_eV_per_angstrom": 0.108, "dopants": {"Ta": {"effective_coordination_number": 4.77, "oxygen_bond_angstrom": 1.924, "share_of_its_oxygens_on_Si": 0.35, "share_of_its_oxygens_on_Hf": 0.6}, "Tl": {"effective_coordination_number": 4.53, "oxygen_bond_angstrom": 2.766, "share_of_its_oxygens_on_Si": 0.68, "share_of_its_oxygens_on_Hf": 0.26}}, "Si_O_Si_bridges": 43, "oxygens_on_one_Si": 10, "O_O_bonds": 0}, "structure_from_the_learned_potentials": {"cell_angstrom": [10.5, 10.5, 30.0], "elements": "O O O O O Si O Si O O O O Si O Si O Si O Si O O O O Si O Si Si Si O Si O O O Si O Si Si O Si Si O O Si O O Si O Si O O O O O O O Si Si O O O O Si O O O O O O Si O O Si O Hf O O O O Hf Hf O O Hf O O Hf O O Hf O Hf O O O O O Hf O Hf O O O O O O O Hf O O O Hf Hf Hf O O Hf O Hf Hf O O O Hf Hf Hf O O O O O O Hf Hf Hf O O Hf O O O O O O Hf O Ta O O O O Tl Ta O Ta O O O Tl Ta Tl O Tl O O", "tags": "00010111010101100110000000010110111000000010110111001100010111111011110112222121121122112121222212112222122121122112121222111122211211121111121211111111111111111111", "positions_angstrom": [[1.98, 3.914, 8.229], [7.871, 2.614, 8.346], [5.545, 5.747, 6.851], [4.581, 4.582, 11.077], [4.013, 0.08, 6.27], [0.82, 8.952, 13.349], [2.546, 3.205, 10.552], [3.047, 1.85, 11.356], [9.98, 6.447, 5.469], [8.992, 1.65, 13.28], [4.756, 4.007, 8.618], [5.406, 0.625, 12.735], [0.583, 4.335, 8.958], [5.871, 9.073, 10.873], [4.99, 6.112, 11.191], [0.914, 9.46, 9.208], [7.845, 2.907, 6.732], [2.115, 0.591, 10.98], [2.318, 10.146, 9.713], [8.814, 4.104, 6.21], [8.344, 1.584, 5.896], [6.611, 7.559, 8.528], [1.002, 4.284, 5.815], [5.262, 9.753, 6.887], [1.362, 9.98, 6.694], [8.335, 0.04, 6.418], [10.143, 5.045, 6.309], [9.018, 0.477, 12.249], [5.351, 8.254, 6.263], [5.872, 3.837, 14.432], [10.362, 9.974, 12.462], [2.798, 0.661, 8.522], [0.585, 9.111, 14.957], [6.095, 9.722, 12.372], [3.866, 0.118, 14.916], [9.176, 7.733, 6.107], [5.084, 4.227, 7.049], [10.095, 8.07, 7.404], [2.203, 3.553, 6.641], [0.196, 9.522, 7.759], [6.27, 3.27, 6.481], [4.989, 9.603, 8.474], [4.364, 1.209, 13.867], [9.394, 0.018, 7.674], [8.901, 1.155, 10.647], [4.124, 3.471, 10.029], [2.123, 1.965, 6.336], [3.751, 8.003, 13.341], [7.718, 9.893, 12.407], [4.524, 1.963, 10.543], [6.756, 10.362, 6.758], [8.835, 9.25, 5.49], [6.628, 6.003, 11.395], [5.27, 8.692, 13.357], [10.26, 2.956, 9.131], [2.582, 0.539, 6.923], [6.294, 7.138, 6.98], [4.636, 6.907, 9.803], [7.734, 7.048, 6.299], [4.024, 6.806, 12.264], [8.013, 3.694, 10.657], [7.504, 4.658, 11.873], [6.596, 3.937, 12.972], [3.155, 1.861, 12.953], [0.404, 7.436, 12.797], [10.331, 5.324, 7.912], [3.309, 8.924, 10.04], [0.693, 5.274, 10.29], [8.754, 2.529, 9.754], [5.088, 2.446, 14.592], [3.7, 4.014, 6.232], [4.929, 8.54, 9.677], [8.514, 5.751, 17.108], [1.905, 7.422, 23.003], [5.403, 0.739, 24.531], [0.155, 1.052, 22.705], [5.402, 3.546, 24.469], [3.684, 2.194, 18.924], [8.906, 2.172, 22.998], [3.807, 9.694, 16.72], [10.408, 5.52, 19.476], [1.903, 0.739, 24.526], [3.657, 3.575, 20.391], [7.091, 7.866, 18.735], [5.406, 8.799, 24.477], [5.406, 7.423, 23.008], [0.254, 10.284, 18.801], [4.894, 7.94, 16.654], [3.656, 10.088, 24.103], [1.972, 7.548, 20.679], [0.157, 10.09, 24.101], [3.809, 7.252, 19.038], [3.654, 1.053, 22.711], [8.905, 5.987, 24.528], [5.4, 5.985, 24.531], [7.159, 8.831, 22.526], [5.607, 6.466, 19.163], [0.155, 6.305, 22.709], [9.232, 1.118, 18.369], [5.545, 7.649, 20.901], [1.903, 5.986, 24.524], [3.654, 6.306, 22.708], [1.901, 3.546, 24.464], [7.154, 6.307, 22.716], [3.632, 10.154, 18.711], [3.648, 3.576, 22.514], [0.152, 4.835, 24.093], [5.397, 10.109, 20.449], [0.154, 8.826, 22.523], [8.897, 2.858, 20.687], [0.316, 3.719, 20.311], [3.651, 4.836, 24.095], [5.404, 2.172, 23.002], [7.685, 0.264, 19.374], [8.786, 2.888, 17.412], [7.156, 10.089, 24.107], [5.439, 2.322, 20.899], [1.904, 2.171, 22.995], [7.152, 9.041, 20.43], [1.908, 8.797, 24.472], [8.903, 3.548, 24.467], [0.15, 3.577, 22.51], [1.962, 0.917, 19.215], [6.985, 3.608, 20.429], [8.949, 6.776, 18.899], [5.595, 5.4, 17.368], [7.153, 3.58, 22.516], [7.155, 1.057, 22.717], [8.906, 8.798, 24.48], [5.566, 0.165, 17.194], [10.44, 7.764, 17.986], [7.153, 4.837, 24.1], [5.42, 1.004, 18.97], [3.579, 8.899, 20.43], [8.706, 7.675, 20.764], [8.91, 0.74, 24.528], [1.794, 6.678, 18.836], [1.913, 2.464, 20.893], [5.225, 4.877, 20.365], [3.363, 7.303, 14.722], [2.197, 8.351, 17.315], [3.663, 8.83, 22.521], [2.232, 4.804, 19.78], [8.906, 7.425, 23.009], [1.095, 4.62, 13.176], [0.211, 5.686, 12.143], [8.889, 5.294, 12.445], [2.715, 5.716, 17.112], [7.05, 3.844, 15.528], [6.514, 2.838, 18.6], [2.617, 6.895, 8.053], [7.487, 4.225, 17.309], [9.382, 10.494, 16.732], [4.179, 6.239, 16.153], [0.382, 2.331, 18.894], [2.232, 10.313, 20.762], [1.898, 0.328, 16.943], [8.386, 7.765, 10.094], [0.598, 9.431, 16.947], [0.011, 2.396, 14.908], [2.449, 8.953, 12.963], [7.293, 9.1, 15.97], [7.522, 5.202, 19.314], [4.878, 5.07, 14.755]]}, "structure_after_r2SCAN": {"cell_angstrom": [10.5, 10.5, 30.0], "elements": "O O O O O Si O Si O O O O Si O Si O Si O Si O O O O Si O Si Si Si O Si O O O Si O Si Si O Si Si O O Si O O Si O Si O O O O O O O Si Si O O O O Si O O O O O O Si O O Si O Hf O O O O Hf Hf O O Hf O O Hf O O Hf O Hf O O O O O Hf O Hf O O O O O O O Hf O O O Hf Hf Hf O O Hf O Hf Hf O O O Hf Hf Hf O O O O O O Hf Hf Hf O O Hf O O O O O O Hf O Ta O O O O Tl Ta O Ta O O O Tl Ta Tl O Tl O O", "tags": "00010111010101100110000000010110111000000010110111001100010111111011110112222121121122112121222212112222122121122112121222111122211211121111121211111111111111111111", "positions_angstrom": [[1.98, 3.914, 8.229], [7.871, 2.614, 8.346], [5.545, 5.747, 6.851], [4.769, 4.51, 11.106], [4.013, 0.08, 6.27], [1.121, 9.009, 13.303], [2.685, 3.159, 10.584], [3.227, 1.774, 11.317], [9.98, 6.447, 5.469], [9.167, 1.584, 13.229], [4.756, 4.007, 8.618], [5.766, 0.673, 12.585], [0.583, 4.335, 8.958], [6.024, 9.049, 10.755], [5.133, 6.058, 11.196], [0.914, 9.46, 9.208], [7.845, 2.907, 6.732], [2.298, 0.504, 10.984], [2.393, 10.072, 9.687], [8.814, 4.104, 6.21], [8.344, 1.584, 5.896], [6.611, 7.559, 8.528], [1.002, 4.284, 5.815], [5.262, 9.753, 6.887], [1.362, 9.98, 6.694], [8.335, 0.04, 6.418], [10.143, 5.045, 6.309], [9.224, 0.437, 12.183], [5.351, 8.254, 6.263], [6.26, 3.877, 14.413], [10.597, 9.961, 12.385], [2.798, 0.661, 8.522], [1.015, 9.276, 14.892], [6.33, 9.711, 12.239], [4.346, 0.113, 14.752], [9.176, 7.733, 6.107], [5.084, 4.227, 7.049], [10.095, 8.07, 7.404], [2.203, 3.553, 6.641], [0.196, 9.522, 7.759], [6.27, 3.27, 6.481], [4.989, 9.603, 8.474], [4.755, 1.263, 13.748], [9.394, 0.018, 7.674], [8.998, 1.131, 10.59], [4.246, 3.438, 10.047], [2.123, 1.965, 6.336], [4.016, 8.026, 13.31], [7.967, 9.789, 12.233], [4.662, 1.906, 10.441], [6.756, 10.362, 6.758], [8.835, 9.25, 5.49], [6.777, 6.02, 11.344], [5.534, 8.689, 13.217], [10.26, 2.956, 9.131], [2.582, 0.539, 6.923], [6.294, 7.138, 6.98], [4.725, 6.811, 9.803], [7.734, 7.048, 6.299], [4.192, 6.773, 12.264], [8.135, 3.727, 10.605], [7.705, 4.716, 11.815], [6.888, 3.941, 12.917], [3.464, 1.827, 12.894], [0.674, 7.476, 12.804], [10.331, 5.324, 7.912], [3.366, 8.799, 9.921], [0.808, 5.284, 10.263], [8.787, 2.509, 9.735], [5.424, 2.51, 14.504], [3.7, 4.014, 6.232], [5.114, 8.419, 9.568], [9.17, 5.998, 16.831], [2.734, 7.652, 22.789], [6.231, 0.969, 24.317], [0.983, 1.283, 22.49], [6.23, 3.776, 24.255], [4.488, 2.437, 18.711], [9.734, 2.402, 22.784], [4.497, 9.836, 16.594], [11.183, 5.762, 19.244], [2.731, 0.97, 24.312], [4.461, 3.798, 20.194], [7.842, 8.091, 18.511], [6.235, 9.029, 24.263], [6.235, 7.653, 22.793], [0.944, 10.585, 18.697], [5.571, 8.116, 16.363], [4.484, 10.318, 23.888], [2.782, 7.782, 20.511], [0.985, 10.32, 23.886], [4.592, 7.481, 18.817], [4.483, 1.284, 22.497], [9.734, 6.217, 24.314], [6.229, 6.216, 24.316], [7.988, 9.061, 22.312], [6.373, 6.69, 19.002], [0.983, 6.536, 22.495], [9.973, 1.495, 18.278], [6.358, 7.873, 20.693], [2.732, 6.216, 24.31], [4.483, 6.536, 22.494], [2.73, 3.776, 24.249], [7.983, 6.537, 22.501], [4.41, 10.403, 18.54], [4.477, 3.806, 22.299], [0.981, 5.065, 23.879], [6.183, 10.324, 20.241], [0.983, 9.056, 22.308], [9.711, 3.037, 20.395], [1.162, 3.979, 20.109], [4.48, 5.066, 23.881], [6.232, 2.402, 22.788], [8.425, 0.507, 19.179], [9.569, 3.186, 17.141], [7.985, 10.319, 23.893], [6.248, 2.537, 20.678], [2.732, 2.401, 22.781], [7.945, 9.266, 20.221], [2.737, 9.027, 24.258], [9.732, 3.778, 24.253], [0.978, 3.807, 22.296], [2.742, 1.166, 19.021], [7.785, 3.808, 20.225], [9.669, 6.973, 18.674], [6.271, 5.598, 17.215], [7.982, 3.81, 22.302], [7.984, 1.287, 22.503], [9.735, 9.028, 24.266], [6.276, 0.352, 16.958], [11.096, 8.05, 17.813], [7.982, 5.067, 23.886], [6.205, 1.206, 18.754], [4.361, 9.148, 20.235], [9.483, 7.878, 20.52], [9.738, 0.97, 24.314], [2.51, 6.921, 18.704], [2.728, 2.677, 20.673], [6.036, 5.084, 20.177], [3.73, 7.376, 14.724], [2.87, 8.593, 17.256], [4.492, 9.06, 22.307], [3.007, 5.055, 19.686], [9.735, 7.656, 22.794], [1.24, 4.598, 13.157], [0.431, 5.733, 12.148], [9.082, 5.417, 12.316], [3.34, 5.861, 17.069], [7.509, 3.889, 15.421], [7.34, 3.02, 18.391], [2.529, 6.888, 8.325], [8.192, 4.448, 17.097], [10.097, 10.862, 16.632], [4.782, 6.397, 16.091], [1.21, 2.638, 18.655], [3.006, 10.544, 20.561], [2.6, 0.539, 16.812], [8.514, 7.876, 10.212], [1.232, 9.707, 16.88], [0.42, 2.337, 14.754], [2.734, 8.968, 12.874], [7.988, 9.382, 15.816], [8.29, 5.391, 19.07], [5.324, 5.16, 14.696]]}, "run_times": ["melt and quench of 2 cells with the learned potential PET-MAD, 64 runs (164 atoms): 2,117 to 5,622 s each on 4 vCPUs (AMD EPYC, Intel Xeon).", "r²SCAN relaxation, 128 runs (164 atoms): 115 to 777 s each on 16 vCPUs (AMD EPYC, Intel Xeon).", "HSE06 single point, 4 runs (164 atoms): 643 to 810 s each on 16 vCPUs (AMD EPYC)."]}